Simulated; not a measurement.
{"formula": "CsTc(O2)2NCl", "space_group": "P2_12_12_1", "property": "effective masses", "method": {"name": "r²SCAN without spin–orbit coupling or phonons, as the bare bands' conductivity masses, averaged over each edge's carriers at 300 K", "program": "The DFT code and BoltzTraP2 26.3.1"}, "notes": ["A carrier's mass is the harmonic mean over directions.", "The distance to the next band is the least at one k-point, among the states within 0.1 eV of the edge.", "A density-of-states mass gives the effective density of states at 300 K, and can lie under the conductivity mass where a band isn't parabolic.", "Coordinates of k are in the reciprocal axes of the conventional cell.", "The remaining notes are on the crystal's structure and ground state.", "The gap in r²SCAN is typically 20 to 30% too narrow, by our tests."], "caution": "Some of these results are doubtful; see the notes after them.", "values": {"electron_mass_mₑ": 25, "electron_masses_by_direction_mₑ": {"along c": 16, "along b": 32, "along a": 34}, "electron_density_of_states_mass_mₑ": 15, "effective_density_of_conduction_states_at_300_K_per_cm3": 1.5e+21, "conduction_bottom_at": "near k = (0, 0.22, 0)", "distance_to_the_next_conduction_band_eV": 0.0, "hole_mass_mₑ": 38, "hole_masses_by_direction_mₑ": {"along b": 33, "along c": 40, "along a": 42}, "hole_density_of_states_mass_mₑ": 22, "effective_density_of_valence_states_at_300_K_per_cm3": 2.6e+21, "valence_top_at": "Γ", "distance_to_the_next_valence_band_eV": 0.0}, "structure": {"cell": {"a": 6.402, "b": 8.626, "c": 11.426}, "sites": [["Cs", "4a", 0.218, 0.1196, 0.1734], ["Tc", "4a", 0.2081, 0.4225, 0.5565], ["O", "4a", 0.0665, 0.4584, 0.1271], ["O", "4a", 0.0872, 0.4247, 0.0058], ["O", "4a", 0.111, 0.2351, 0.4775], ["O", "4a", 0.1791, 0.3505, 0.3967], ["N", "4a", 0, 0.0232, 0.9198], ["Cl", "4a", 0.2136, 0.2756, 0.7309]], "relaxed_in": "r²SCAN", "starting_structure": "a measured one from the Crystallography Open Database"}, "ground_state": {"method": "r²SCAN", "program": "dft", "energy_above_hull_meV_per_atom": 592, "magnetic_order": "none"}, "notes_on_the_results": {"notes": ["The valence band comes within 0.02 eV of its top at a point near k = (0, 0.22, 0) too."], "on_the_method": {"known_error": "We have no test on bands as narrow as its electrons' and holes', whose masses depend strongly on the functional, and whose real carriers often hop as small polarons."}}, "run_times": {"this_property": ["r²SCAN single point with band energies, 4 runs (32 atoms, 18 k-points): from 29 s (bands at 24 k-points) to 4.9 min (bands at 320 k-points) on 16 vCPUs, summing to 8.6 min.", "r²SCAN single point with band energies (32 atoms, 18 k-points, bands at 1 k-point): 39 s on 4 vCPUs (Intel Xeon).", "BoltzTraP2, band interpolation and Boltzmann transport (32 atoms, 19 bands, 117 irreducible k-points): 8 s on 4 vCPUs (Intel Xeon).", "Together these used 2.3 vCPU-hours."]}}